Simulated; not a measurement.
{"fragment": "C2H2", "formula": "C2H2", "covered_by": "Al*, 16 in the cell, or 15.8 a nm²", "face": "RhAl(110)", "about": "Part of a network of reactions for the thermal atomic layer deposition of RhAl on itself. The slab was cut from the crystal at rev-vdW-DF2's lattice (a = 2.990 Å), and is 6.4 Å thick, with its lowest 50% of atoms held and Al and Rh outermost. In rev-vdW-DF2 it had the lowest surface energy of 8 endings of 5 low-index faces that aren't polar, each in its smallest cell, at chemical potentials midway between those of the film's equilibria with its two neighbouring solids. In rev-vdW-DF2's tests of this slab with Cl, CO and an adatom, a finer k-mesh than the energies' moved an energy of adsorption by up to 0.04 eV (2.3%), a wider cell (where the site was the same) by 0.009 eV (0.5%), and more held layers by 0.06 eV (3.7%), where the percentages are of those energies' mean size.", "method": "Plane-wave PAW DFT in our DFT code. rev-vdW-DF2 made the structures and vibrations, from starts that learned potentials proposed, and r²SCAN+rVV10, optB88-vdW and RPBE are single points on those structures. optB88-vdW is close kin to rev-vdW-DF2, so their agreement shows little. RPBE has no dispersion, so it binds large fragments too weakly, to the slab and to each other. A star marks what is adsorbed. Energies are electronic, with no zero-point energy unless they say so. PET-MAD ran with D3 dispersion. The slab is Al32Rh32, with its lowest 32 atoms held, in a cell of 1.01 nm² by 25 Å, with a dipole correction. Its k-mesh is 2×2 shifted for structures and 3×3 for energies, which are extrapolated from a Gaussian smearing of 0.2 eV. Each energy had a search for lower electronic states. rev-vdW-DF2's also tested for a magnet, and the other methods have spin only where it found one. In a bond or a structure the slab's atoms are marked (s) and the layer's (l), and z is from the slab's highest atom under the layer alone. Atoms count as bonded within 1.22 times the sum of their covalent radii plus 0.1 Å, and hollows of different stacking aren't told apart. Wavenumbers are with the slab held still, so by the reduced mass the stretch of a bond to one of its atoms is too low, by up to about half where that atom is much the lighter. The layer is held still too, so the stretch of a heavy atom's bond to one of its light atoms can be several times too low. The layer serves as the surface. Its atoms stay near their places in the lowest arrangement found in which all touch the slab, and none of the slab's moves by over about 1.8 Å. Each energy is taken against that layer alone. Whatever the equation names is added to the whole layer. Whether such a layer would form, or last at a process's temperature, isn't tested here.", "the_layer_alone_in_rev-vdW-DF2": {"copies_by_their_bonds": {"Al to 1 Al and 1 Rh": 4, "Al to 1 Al and 2 Rh": 4, "Al to 2 Al and 1 Rh": 4, "Al to 2 Al": 2, "Al to 2 Al and 2 Rh": 2}, "contacts_of_bonding_length_between_copies": {"Al–Al": 48}}, "known_errors": ["Against 9 binding energies of H, O and small molecules on Ru, Rh and Ir, derived from measurements, the mean absolute error was 0.33 eV (29% of the mean size) in rev-vdW-DF2, 0.49 (43%) in r²SCAN+rVV10, 0.33 (29%) in optB88-vdW and 0.29 (25%) in RPBE. In rev-vdW-DF2, all of them were too strong. RPBE's error is mostly that of NH₃ and two alkanes, which it binds too weakly or not at all. In rev-vdW-DF2, 7 differences between them of over 0.2 eV (0.61 on average) were 25% off, and 100% had the right sign. So rev-vdW-DF2 missed our pass mark (0.2 eV and 25%, with differences under 50% off and 85% right in sign). Trends between faces are barely tested. No measured case had a halogen, a precursor or a large ligand, or was on Mo or a compound.", "That check is of clean faces. Among spectators only two values were checked, water's binding among O on Ru and CO's barrier to burning among O on Rh (with 0.44 of a layer, against the measured 0.5), and the mean absolute error was 0.18 eV (20% of the mean size) in rev-vdW-DF2, 0.33 (37%) in r²SCAN+rVV10, 0.18 (21%) in optB88-vdW and 0.27 (30%) in RPBE. These are too few for a pass.", "A lower arrangement may exist. A fragment that is no step's reactant has seldom had such a start.", "Of 161 random states and tops on covered faces, a search twice as long from another seed found one lower by over 0.1 eV for 29 (18%), by 1.12 eV at most, and only a higher one for 25. It found one for 1 of the 2 that had none.", "In 14 random cases with no spin in the narrower cells, VASP's r²SCAN+rVV10 gave the saddles' heights over their two ends within 0.008 eV of this program's on average (1.0% of their mean size), and 0.04 eV at worst."], "search": "The learned potential PET-MAD relaxed 40 starts, and then 16 changes to the lowest. Another learned potential relaxed the lowest again, with more starts. DFT relaxed 5 of the proposed structures.", "reaction": "C2H2(g) → C2H2*", "its_energy_eV": {"covered": {"rev-vdW-DF2": -1.98, "r²SCAN+rVV10": -2.13, "optB88-vdW": -2.01, "RPBE": -1.09, "range": "1.04 eV, 58% of their mean size (0.15 eV without RPBE)", "signs": "agree"}, "clean": {"rev-vdW-DF2": -2.38, "r²SCAN+rVV10": -2.67, "optB88-vdW": -2.25, "RPBE": -1.7}}, "rise_from_the_clean_face_eV": {"rev-vdW-DF2": 0.4, "r²SCAN+rVV10": 0.54, "optB88-vdW": 0.24, "RPBE": 0.61, "range": "0.37 eV, 83% of their mean size (0.30 eV without RPBE)", "signs": "agree"}, "in_rev-vdW-DF2": {"bonded": "C to 3 Al (×2)", "bonded_on_the_clean_face": "C to 2 Al and 1 Rh (×2)", "bonds_to_the_slab_Å": {"C1–Al(l)": [1.99, 2.11, 2.11], "C3–Al(l)": [1.96, 2.13, 2.13]}, "own_bonds_Å": {"C1–H2": 1.1, "C1–C3": 1.5, "C3–H4": 1.1}, "bader_charge_e": "not given, as its basins were doubtful", "work_function_eV": {"the_layer_alone": 4.21, "with_it": 3.95}, "wavenumbers_cm-1": "166 348 361 415 533 708 727 994 1001 1179 3001 3020", "structure_Å": "C1 0.00 0.00 3.36; H2 -0.44 0.31 4.32; C3 1.22 -0.87 3.46; H4 1.56 -1.10 4.48; Al(l) -0.37 -1.87 2.46; Al(l) -1.16 0.82 1.97; Al(l) 1.64 0.97 2.46; Al(l) 2.25 -1.59 1.96"}, "doubts": ["Some of these results are doubtful; see the notes after them."], "notes_on_the_results": {"doubts": ["C2H2* moves distant atoms of the slab or the layer by up to 0.69 Å, so its energy may include a change of the face itself."]}, "run_times": ["a search for a fragment's layers with the learned potential PET-MAD (84 atoms): 952 s on 16 vCPUs (AMD EPYC).", "anneals by molecular dynamics, and relaxations with a learned potential, and not DFT (80 atoms): 127 s on one shared H100.", "relaxations with a learned potential, and not DFT, 2 runs (80 to 84 atoms): 1 to 12 s each on one shared H100.", "rev-vdW-DF2 relaxation of a slab in our DFT code, 8 runs (80 to 84 atoms): 39 to 157 s each on 16 vCPUs (AMD EPYC, Intel Xeon).", "rev-vdW-DF2 single point on a slab in our DFT code, with a search for lower electronic states, 5 runs (80 to 84 atoms): 18 to 623 s each on 16 vCPUs (AMD EPYC, Intel Xeon).", "a search for a fragment's poses with the learned potential PET-MAD (84 atoms): 188 s on 16 vCPUs (AMD EPYC).", "r²SCAN+rVV10 single point on a slab in our DFT code, with a search for lower electronic states, 2 runs (80 to 84 atoms): 91 to 107 s each on 16 vCPUs (AMD EPYC).", "optB88-vdW single point on a slab in our DFT code, with a search for lower electronic states, 2 runs (80 to 84 atoms): 45 to 84 s each on 16 vCPUs (Intel Xeon).", "RPBE single point on a slab in our DFT code, with a search for lower electronic states, 2 runs (80 to 84 atoms): 34 to 141 s each on 16 vCPUs (AMD EPYC, Intel Xeon).", "rev-vdW-DF2 force constants of an adsorbate by finite differences in our DFT code (84 atoms): 312 s on 16 vCPUs (AMD EPYC)."]}